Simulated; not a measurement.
{"formula": "CsNaWBr6", "space_group": "P-31c", "property": "orbital make-up of the electronic states", "method": {"name": "r²SCAN+U+rVV10 (U = 3 eV on W), with Löwdin's projections of the states", "program": "our DFT code", "known_error": "In our tests on eleven compounds of Cr to Ni, VASP's U, which acts on other orbitals than our DFT code's, gave the d states 1 to 9 points more of the valence edge, in one made the lowest empty state another band's, and moved the d states' centre up by up to 0.4 eV and the anion's p down by up to 0.6 in the five where those were compared, while another choice of orbitals often changes a share by 10 to 60% of itself."}, "notes": ["Our DFT code projects the states on free atoms' orbitals, made orthogonal by Löwdin's method, and our own script averages over energy, so counts and shares are approximate.", "A shell's centre is the mean energy of the middle 80% of its filled states, over all its element's atoms, and its marks are the means around their 10% and 90% points. Its count includes its share of the bonds, so a formally empty shell has one too.", "Energies are from the valence-band top, and states are counted down to −17 eV. A shell may have gaps between its marks, so its centre is a mean and needn't be a level. Weight in a distant band can pull a mark far out, and the centre too.", "The U lowers the filled states of the shell that it acts on and raises the empty ones, so these figures depend on its size.", "The shares of the highest filled and the lowest empty state are means over any states that are degenerate with them. Those within 0.3 eV can differ, since a flatter band nearby can outweigh that state.", "The rest of the states lies in shells that aren't named, such as most elements' outer s, or in no orbital, as between the atoms. Most metals' empty p shells aren't projected on, so their neighbours' counts and shares take in part of that weight.", "The empty d shell of Cs isn't projected on, so the other atoms' shares take in part of that weight.", "These states are calculated without spin–orbit coupling, which would split Br 4p, Cs 5p and W 5d.", "The remaining notes are on the crystal's structure and ground state.", "The magnetic orders were compared without spin–orbit coupling, which is strong on W, and can change which is lowest.", "r²SCAN+U+rVV10 can choose the wrong magnetic order, or give one to a crystal that really has none."], "caution": "The crystal's structure or ground state is in some doubt; see the notes after the results.", "structure": {"cell": {"a": 7.12, "c": 15.782}, "sites": [["Cs", "2b", 0, 0, 0], ["Na", "2c", "1/3", "2/3", 0.25], ["W", "2d", "2/3", "1/3", 0.25], ["Br", "12i", 0.0372, 0.3781, 0.6558]], "relaxed_in": "r²SCAN+U+rVV10 (U = 3 eV on W)", "starting_structure": "a calculated one from the Alexandria database"}, "values": {"filled_shells": {"Cs 5p": {"electrons_per_atom": 6.0, "centre_eV": -7.2, "lower_mark_eV": -7.2, "upper_mark_eV": -7.1}, "W 5d": {"electrons_per_atom": 4.3, "centre_eV": null, "lower_mark_eV": null, "upper_mark_eV": -0.2}, "Br 4p": {"electrons_per_atom": 5.5, "centre_eV": -1.84, "lower_mark_eV": -3.6, "upper_mark_eV": -0.7}}, "shares_within_0.3_eV_of_the_valence_band_top_percent": {"Br 4p": 62, "W 5d": 36, "the rest": 2}, "shares_within_0.3_eV_of_the_conduction_band_bottom_percent": {"W 5d": 73, "Br 4p": 24, "the rest": 3}, "shares_of_the_highest_filled_state_percent": {"Br 4p": 63, "W 5d": 36, "the rest": 1}, "shares_of_the_lowest_empty_state_percent": {"W 5d": 76, "Br 4p": 18, "the rest": 6}, "other_spins_edge_below_the_valence_band_top_eV": 0.62, "other_spins_edge_above_the_conduction_band_bottom_eV": 1.08, "top_and_bottom_have_opposite_spins": false}, "ground_state": {"method": "r²SCAN+U+rVV10", "program": "our DFT code", "energy_above_hull_meV_per_atom": 77, "magnetic_order": "ferromagnetic", "kind_of_order_is_decided_in_this_method": false}, "notes_on_the_results": {"notes": ["Part of W 5d lies far down, among the s bands, which pull its lower mark down to −6.7 eV, and can pull its centre too, which comes out at −3.10 eV, so neither is given as a value.", "The highest energy at which Cs 5p holds most of the states is −7.12 eV, and the next band begins 2.50 eV above that.", "The remaining notes are on the crystal's structure and ground state.", "The magnetic order is undecided, since the lowest states are too close to rank with confidence. The spins lie 7.1 Å or more apart and hardly couple, so they would be paramagnetic at all but the lowest temperatures.", "The gap depends on the order: in r²SCAN+U+rVV10 and on the same k-points, another state, with opposed spins and no net moment, has a gap that is 0.21 eV wider.", "The electrons with a U may settle in several states, and this is the lowest that a search found in this cell.", "The gap in r²SCAN+U+rVV10 may be too narrow, but a U on Mo or W can also open a gap in a crystal that is really a metal."]}, "run_times": {"this_property": ["Our DFT code, r²SCAN+U+rVV10 single point with density of states (18 atoms, 48 k-points, 324-point k-mesh for the density of states, spin-polarised): 98 s on 16 vCPUs (Intel Xeon)."]}}